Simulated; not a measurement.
{"material": "amorphous Si₅₀Y₃₂Al₁₈ oxide", "nominal_atomic_percent": {"Al": 6.55, "O": 63.64, "Si": 18.18, "Y": 11.64}, "how_its_cells_were_made": "The learned potential PET-MAD-S 1.6 cooled 6 melts of about 99 atoms (starting temperature 3900 to 4200 K) at 87 to 92 K/ps, with its pressure corrected to DFT's, to 45% of their starting temperature, and then to 300 K in a few ps. VASP, in r²SCAN+rVV10 without spin, then relaxed each glass's atoms and volume at 0 K. Springs kept the hot anions from pairing. So fast a quench leaves more disorder than a real glass has, and the composition may really crystallise or unmix.", "cell": "Number 6 of 6. One cell's values scatter about the glass's.", "atoms_in_the_cell": {"Al": 7, "O": 63, "Si": 18, "Y": 11}, "structure": {"method": "A learned potential's quench, last relaxed in r²SCAN+rVV10 by our DFT code.", "cubic_cell_side_angstrom": 10.945, "positions_angstrom": {"Al": [[8.39, 0.9, 9.25], [8.59, 4.34, 2.32], [4.75, 5.97, 1.64], [8.42, 8.37, 3.45], [2.02, 1.22, 3.22], [1.2, 5.27, 7.64], [0.41, 2.8, 1.21]], "O": [[8.08, 10.13, 3.71], [0.38, 8.41, 8.15], [6.95, 7.69, 4.18], [9.65, 1.07, 4.1], [10.18, 9.47, 2.71], [5.16, 0.36, 10.04], [6.37, 6.04, 1.1], [3.51, 10.94, 8.17], [8.88, 5.95, 1.61], [4.87, 3.24, 7.01], [0.44, 7.04, 2.38], [4.66, 6.65, 3.25], [5.28, 8.42, 9.9], [9.06, 6.54, 7.97], [8.13, 7.03, 10.32], [6.94, 4.97, 6.23], [9.65, 9.98, 6.42], [9.96, 0.07, 8.78], [5.77, 3.92, 4.22], [0.0, 3.41, 4.71], [2.52, 1.99, 6.84], [1.33, 8.74, 4.15], [0.8, 6.2, 6.19], [7.73, 10.2, 9.95], [7.75, 1.89, 10.57], [1.21, 0.99, 4.72], [7.49, 8.6, 7.72], [0.79, 1.37, 2.03], [7.25, 0.86, 7.83], [7.1, 4.93, 9.0], [2.63, 0.36, 10.78], [4.0, 9.3, 0.87], [1.34, 6.12, 9.19], [3.31, 0.29, 2.44], [2.82, 4.55, 7.35], [3.51, 2.41, 9.2], [10.9, 7.78, 10.56], [10.19, 3.9, 1.92], [3.02, 2.67, 3.36], [2.55, 8.4, 9.75], [7.75, 8.31, 1.68], [0.21, 3.92, 7.99], [1.16, 10.63, 7.06], [4.21, 4.32, 1.94], [6.33, 0.82, 1.62], [7.65, 2.61, 5.62], [3.41, 10.69, 5.6], [8.38, 4.7, 4.02], [1.65, 4.14, 1.49], [10.28, 1.53, 6.5], [2.44, 5.1, 3.93], [3.71, 6.71, 0.47], [7.45, 3.03, 2.02], [9.46, 7.52, 4.69], [4.79, 9.2, 3.94], [5.57, 0.87, 4.4], [1.53, 9.43, 1.53], [8.93, 0.7, 1.62], [0.12, 2.85, 10.45], [5.95, 10.04, 6.11], [9.59, 4.87, 9.94], [9.02, 2.59, 8.63], [5.07, 7.08, 5.75]], "Si": [[3.69, 0.82, 9.62], [2.6, 0.38, 6.83], [9.35, 10.88, 2.97], [10.83, 1.87, 4.99], [3.87, 8.09, 10.63], [1.1, 7.72, 9.4], [10.24, 3.46, 9.21], [7.72, 6.85, 0.95], [7.66, 1.65, 1.17], [5.32, 7.7, 4.26], [10.53, 0.12, 7.26], [2.79, 10.37, 1.18], [8.4, 5.78, 9.22], [2.76, 4.13, 2.67], [7.24, 4.02, 4.94], [4.89, 10.47, 4.96], [3.42, 3.06, 7.68], [0.72, 8.62, 2.69]], "Y": [[0.12, 5.76, 0.59], [6.26, 9.87, 0.57], [7.62, 7.07, 6.28], [0.24, 8.37, 5.93], [5.2, 2.29, 2.82], [7.75, 0.43, 5.66], [5.96, 9.94, 8.3], [4.27, 5.06, 5.48], [0.14, 5.47, 4.25], [9.2, 8.73, 9.05], [6.97, 3.18, 7.78]]}}, "density": {"method": "The volume that VASP's r²SCAN+rVV10 gave after the learned potential's quench.", "known_error": "It was 4% from the measured density (root mean square) in 45 oxide glasses and dense films.", "g_per_cm3": 3.4}, "thermal_conductivity": {"method": "Calculated by the harmonic theory of Allen and Feldman, in r²SCAN+rVV10 without spin, by our plane-wave PAW DFT code. That relaxed the cell's atoms again at its volume, to 0.003 eV/Å, and found its force constants by perturbation theory, at 500 eV and Γ. They were interpolated to 4×4×4 wavevectors, with the long-ranged forces of the Born charges. A mode's diffusivity sums its couplings to the others by the heat flux, and we gave that sum's delta function a Gaussian's standard deviation of 1.4 meV, which is four spacings of the lower half of the modes. The modes have Bose–Einstein statistics, and the structure is frozen at every temperature. Anharmonicity, the long free paths of sound waves, any electrons' heat and a film's interfaces are left out.", "known_error": "It usually reads low, and it failed its check on films. For about 55 bulk oxide glasses at room temperature, it gave a median 0.8 of the measured value, and 0.65 to 1.1 for eight in ten. About a quarter of those were measured as diffusivities, which we multiplied by our own heat capacities. For 19 oxide and nitride films the median was 0.8 too, but that range was 0.5 to 1.6, and it predicted the changes between one laboratory's films no better than assuming none. In–Zn and In–Ga–Zn oxides read 0.45 to 0.75, and no oxide of Hf or Zr could be checked. Other temperatures are nearly unchecked, and the cold values can be much lower still, as Si₃N₄'s was at 100 K.", "at_300_k_w_per_m_k": 0.791, "along_x_y_and_z_at_300_k_w_per_m_k": [0.776, 0.806, 0.79], "by_temperature_w_per_m_k": {"100 K": 0.401, "150 K": 0.552, "200 K": 0.657, "250 K": 0.734, "300 K": 0.791, "400 K": 0.868, "500 K": 0.915, "600 K": 0.945}}, "dielectric_response": {"method": "Perturbation theory in r²SCAN+rVV10 by our DFT code, on a shifted 2×2×2 mesh, with the ions' part from the harmonic modes at Γ. One soft mode can dominate that part in a cell.", "known_error": "These weren't themselves checked against measurements. In 356 oxide cells both constants were a median 2% above those of a method in VASP, whose static constant erred by about 25% against measured oxides. That one was 1.6 to 1.8 times too high for five of nine films with much La or Zr, and only 0.4 to 0.6 of the four highest measured constants, those of Nb₂O₅, SrTa₂O₆, LaLuO₃ and a bismuth borate.", "electronic_dielectric_constant": 2.79, "static_dielectric_constant": 8.57, "mean_born_charges_e": {"Al": 2.74, "O": -1.84, "Si": 3.19, "Y": 3.58}}, "run_times": ["r²SCAN+rVV10 relaxation, perturbation theory with a field and Allen–Feldman sums in our DFT code (99 atoms): 415 s on 16 vCPUs (AMD EPYC)."]}